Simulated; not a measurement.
{"formula": "La3Mg2Ga9", "space_group": "Immm", "property": "orbital make-up of the electronic states", "method": {"name": "r²SCAN, with Löwdin's projections of the states", "program": "our DFT code", "known_error": "In our tests on 61 crystals, our DFT code and VASP agreed within 0.05 eV on a centre and 1 point on a share nine times in ten, but another choice of orbitals often changes a share by 10 to 60% of itself, and typically moves a centre by 0.1 eV, or by 0.3 for an early metal's d and 0.7 for a metal's p."}, "notes": ["Our DFT code projects the states on free atoms' orbitals, made orthogonal by Löwdin's method, and our own script averages over energy, so counts and shares are approximate.", "A shell's centre is the mean energy of the middle 80% of its filled states, over all its element's atoms, and its marks are the means around their 10% and 90% points. Its count includes its share of the bonds, so a formally empty shell has one too.", "Energies are from the Fermi level, and states are counted down to −12 eV, or −17 for La 5d, Ga 4s and Ga 4p. A shell may have gaps between its marks, so its centre is a mean and needn't be a level. Weight in a distant band can pull a mark far out, and the centre too.", "Densities of states are of both spins, and are converged to about 5%, except beside narrow peaks and in dips. Those at the Fermi level are averaged over about 0.1 eV, so beside a steep edge they take in its tail.", "The rest of the states lies in shells that aren't named, such as most elements' outer s, or in no orbital, as between the atoms. Most metals' empty p shells aren't projected on, so their neighbours' counts and shares take in part of that weight.", "The d shell of La is wide enough to take in part of the neighbours' states, so its weight in the filled states and at the Fermi level can be too high.", "The f shell of La is empty in the free atom, so its count is mixed in from other states, and its weight in the filled states and at the Fermi level depends much on the projection."], "values": {"filled_shells": {"La 5d": {"electrons_per_atom": 2.3, "centre_eV": -2.38, "lower_mark_eV": -7.1, "upper_mark_eV": -0.3}, "La 4f": {"electrons_per_atom": 0.2, "centre_eV": -1.63, "lower_mark_eV": -4.8, "upper_mark_eV": -0.2}, "Ga 4s": {"electrons_per_atom": 1.1, "centre_eV": -6.56, "lower_mark_eV": -9.2, "upper_mark_eV": -2.5}, "Ga 4p": {"electrons_per_atom": 2.2, "centre_eV": -3.05, "lower_mark_eV": -7.4, "upper_mark_eV": -0.9}}, "states_at_the_fermi_level_per_eV_per_atom": 0.3, "mean_states_per_eV_per_atom_in_ranges_from_the_fermi_level": {"−1.5 to 0 eV": 0.39, "−0.3 to 0 eV": 0.36, "0 to 0.3 eV": 0.32, "0 to 1.5 eV": 0.52}, "shares_at_the_fermi_level_percent": {"La 5d": 40, "Ga 4p": 38, "Ga 4s": 8, "La 4f": 5, "the rest": 8}, "states_at_the_fermi_level_per_eV_per_atom_of_its_element": {"La 5d": 0.55, "La 4f": 0.075, "Ga 4s": 0.038, "Ga 4p": 0.17}}, "structure": {"cell": {"a": 4.352, "b": 10.028, "c": 13.486}, "sites": [["La", "2a", 0, 0, 0], ["La", "4i", 0, 0, 0.3101], ["Mg", "4h", 0, 0.2096, 0.5], ["Ga", "2d", 0.5, 0, 0.5], ["Ga", "8l", 0, 0.2721, 0.1446], ["Ga", "8l", 0, 0.3687, 0.3346]], "relaxed_in": "r²SCAN", "starting_structure": "a calculated one from the Alexandria database"}, "ground_state": {"method": "r²SCAN", "program": "our DFT code", "energy_above_hull_meV_per_atom": 32, "magnetic_order": "none"}, "notes_on_the_results": {"notes": ["Within 1.5 eV of the Fermi level the density of states, per eV and atom and averaged over about 0.1 eV, is highest (0.81) at the upper end of that range. Within 1.5 eV of the Fermi level it is lowest (0.29) at −0.05 eV."]}, "run_times": {"this_property": ["Our DFT code, r²SCAN single point with density of states (14 atoms, 9×9×9 k-mesh, 17×17×17 k-mesh for the density of states): 2.4 min on 16 vCPUs (AMD EPYC)."]}}